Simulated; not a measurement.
{"formula": "GaAl3Sb4", "space_group": "P-43m", "property": "core-level shift in X-ray photoemission", "of": {"line": "Sb 3d", "reference": "antimony, in space group 166"}, "method": {"name": "r²SCAN without spin–orbit coupling, with a core electron taken out of one atom in a supercell of 32 atoms, and the valence electrons relaxed (ΔSCF). Our own script subtracts the reference crystal's result", "program": "VASP 6.6.1, with our DFT code and pydefect 0.10.1 for a charged supercell's images", "known_error": "In our tests on 31 lines of mostly covalent crystals with a gap and no oxygen or halogen, it missed the measured shifts by 0.3 eV on average, usually too high, and by about 0.9 in diamond, AlN and ZnS, while in ionic oxides most shifts were about 1 eV too high."}, "notes": ["The hole leaves the supercell charged. The screening part includes a correction of +0.19 eV for its periodic images, with the electrons' permittivity of 11.2 that our DFT code gives in r²SCAN.", "Counted from the valence band's top, as the known error's measurements of such crystals are too, a shift tells as much of that top as of the atom's charge. Counted from the Fermi level, as most spectra are, the line would lie higher by up to that top's real distance from the conduction band. The top is r²SCAN's, whose error differs between kinds of state, so a small shift between two crystals with unlike tops may be the functional's.", "If the valence band's top is mainly of the p states of Sb, spin–orbit coupling would raise it, and the shift with it, by tenths of an eV.", "A positive shift is a higher binding energy than the reference's. The initial-state part is from the level's depth in the ground state, and the screening part is positive where the hole is screened less well than in the reference. Satellites, vibrations and surfaces are left out.", "The level's depth is from the crystal's own cell, and the screening part from two runs of the supercell with the same settings, with the hole and without. There the hole's atom is a species of its own, and the others may have softer PAW files.", "The reference was calculated at its measured structure.", "The remaining notes are on the crystal's structure and ground state.", "Without spin–orbit coupling, a narrow gap in r²SCAN+rVV10 of a compound of Sb, Te, Hg or Tl can be too wide as well as too narrow.", "With spin–orbit coupling a gap in r²SCAN+rVV10 is usually too narrow, so it needn't be nearer the real one than the gap without."], "values": {"binding_energy_from_the_valence_band_top_eV": 527.44, "binding_energy_shift_eV": -0.76, "initial_state_part_eV": -1.26, "screening_part_eV": 0.5, "counted_from": "the valence band's top", "reference_counted_from": "the Fermi level"}, "structure": {"cell": {"a": 6.146}, "sites": [["Ga", "1a", 0, 0, 0], ["Al", "3c", 0, 0.5, 0.5], ["Sb", "4e", 0.2494, 0.2494, 0.2494]], "relaxed_in": "r²SCAN+rVV10", "starting_structure": "an ordered model of a disordered alloy, made by putting other elements into a structure from the Materials Project or the Crystallography Open Database and relaxing it with the learned potential PET-OMat"}, "ground_state": {"method": "r²SCAN+rVV10", "program": "our DFT code", "energy_above_hull_meV_per_atom": 2, "magnetic_order": "none"}, "run_times": {"this_property": ["Our DFT code, r²SCAN DFPT permittivity and Born charges with their ground state (8 atoms, 128 k-points, 250-point k-mesh for the density and further k-points of its own for the field's response): 47 s on 16 vCPUs (AMD EPYC).", "pydefect, image-charge correction: 1 s on 4 vCPUs (AMD EPYC).", "Its runs, timed or not, include those on its reference."]}}